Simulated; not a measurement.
{"material": "HfO2 with Mn on 9.38% of the cation sites and compensating vacancies on 4.69% of the O sites, stress-free", "wanted": "its permittivity, stiffness and piezoelectric constants", "series": ["HfO2 with 3 X on cation sites and 3 anion vacancies, in a cell of 32 formula units, stress-free: the element X changes", "Fluorite oxides with 3 Mn on cation sites and 3 anion vacancies, in a cell of 32 formula units, stress-free: the host changes", "HfO2 with n Mn on cation sites and n anion vacancies, in a cell of 32 formula units, stress-free: the number n changes"], "method": "Plane-wave PAW DFT in our DFT code, at 0 K, in a neutral periodic cell of 32 formula units, Hf29Mn3O61, with a smooth cutoff centred at 570 eV (510 in HSE06). Structures were searched with the learned potential PET-MAD, and relaxed on the forces of r²SCAN+rVV10. The cations are in one fixed quasi-random arrangement. Vacancies and guest anions are on the lowest sites that a search of each stress-free phase found. The search for the tetragonal phase leans against forms in which Hf and Zr lose their eighth bond, so such a form can lie lower. The cell's edges are relaxed and its angles held, but for the monoclinic one. The moments of Mn start high and parallel, and there is no Hubbard U. Values in r²SCAN, PBEsol, LDA and HSE06 are each relaxed again in that functional, on its own lattice. Gaps are between the last filled and the first empty level on four k-points that include Γ, after a search for lower electronic states. Optical permittivities and Born charges are by perturbation theory, on k-points that our DFT code refines. The ions' harmonic response, the stiffness and the Berry phases are by finite differences on the k-point (¼, ¼, ¼), and in HSE06 on those four points.", "definitions": "Permittivities are relative and at fixed strain, stiffnesses are at fixed field, and piezoelectric constants are the proper ones. All are those of one domain, with no part from moving walls, hopping defects or a change of phase. Axes 1, 2 and 3 are x, y and z, which lie along or near each cell's a, b and c. In the polar phase a is the long axis, and c points along the polarisation as counted from the fluorite structure. The tetragonal phase has a cell like the fluorite's, and its fourfold axis is that of its largest shift, which is usually a. d33f is along c, with the plane across it clamped. A mean is a third of the trace. The effective polar frequency is that at which one vibration with all the Born charges' strength would give the ions' part of the permittivity. The shifts are means along axis 3, for a field or a strain along it, and linearity is tested only there. Coordinations are Hoppe's effective ones.", "known_errors": ["Mean errors of r²SCAN+rVV10 against measurements at room temperature, with marks that were set beforehand: monoclinic and polar fluorites' static permittivity, 17% on 4 values (mark 25%); bulk yttria-stabilised zirconia's static permittivity, 21% on 4 values (mark 20%) and 44% on 1 change with doping, which misses; doped tetragonal and cubic films' static permittivity, 41% on 6 values (mark 25%), which misses; yttria-stabilised zirconia's optical permittivity, 9% on 1 value (mark 10%).", "For HfO2 and its alloys alone, the sizes were off by these amounts: static permittivity −31 to +145% (8 values).", "For ZrO2 and its alloys alone, the sizes were off by these amounts: static permittivity −11 to +27% (6 values); optical permittivity +9% (1 value).", "Laboratories differ by up to about half on these permittivities. Stiffnesses, piezoelectric constants, strained films and uncompensated vacancies weren't checked against measurements.", "Against denser k-meshes, in one or two doped cells, the semilocal permittivities, stiffnesses and e33 moved by 0.2% at most, and the shears' e by under 2%, but the one k-point splits tetragonal HfO2's two equal principal values by up to 6%.", "In 16 polar cells VASP, along our DFT code's patterns of shifts, differed on average by 2.9% in the ions' part of ε33, 3.7% in e33 and 0.6% in C33.", "In 3 doped hafnias, the standard deviation between two or three quasi-random arrangements was 0 to 2% in the monoclinic phase's mean static permittivity, 1 to 5% in the polar one's, 18 to 39% in the tetragonal one's and 7 to 43% in e33.", "In 5 doped zirconias, the standard deviation between two or three quasi-random arrangements was 0 to 1% in the monoclinic phase's mean static permittivity, 1 to 10% in the polar one's, 2 to 7% in the tetragonal one's and 3 to 32% in e33."], "doubts": ["Some of these results are doubtful; see the notes after them."], "phases": {"polar orthorhombic (Pca2₁)": {"mean_static_permittivity": {"r²SCAN+rVV10": 28.8, "r²SCAN": 28.7, "PBEsol": 30.0, "HSE06": 29.0}, "static_permittivity_11_22_33": {"r²SCAN+rVV10": [20.4, 25.1, 41.0], "r²SCAN": [21.8, 25.7, 38.6], "PBEsol": [23.2, 27.0, 39.9], "HSE06": [21.0, 25.1, 40.8]}, "mean_optical_permittivity": {"r²SCAN+rVV10": 4.67, "r²SCAN": 4.64, "PBEsol": 5.14, "HSE06": 4.32}, "e33_C_per_m2": {"r²SCAN+rVV10": 0.73, "r²SCAN": 0.69, "PBEsol": 0.51, "HSE06": 0.71}, "e31_C_per_m2": {"r²SCAN+rVV10": 1.33, "r²SCAN": 0.53, "PBEsol": 0.78, "HSE06": 0.62}, "e32_C_per_m2": {"r²SCAN+rVV10": -0.12, "r²SCAN": -0.53, "PBEsol": -0.4, "HSE06": -0.47}, "e15_C_per_m2": {"r²SCAN+rVV10": 0.12, "r²SCAN": -0.02, "PBEsol": -0.12, "HSE06": -0.11}, "e24_C_per_m2": {"r²SCAN+rVV10": 0.88, "r²SCAN": 0.87, "PBEsol": 0.84, "HSE06": 0.79}, "d33_pm_per_V": {"r²SCAN+rVV10": 1.3, "r²SCAN": 2.6, "PBEsol": 1.5, "HSE06": 2.2}, "d31_pm_per_V": {"r²SCAN+rVV10": 4.7, "r²SCAN": 3.0, "PBEsol": 3.4, "HSE06": 2.7}, "d32_pm_per_V": {"r²SCAN+rVV10": -1.9, "r²SCAN": -3.3, "PBEsol": -2.7, "HSE06": -2.7}, "d15_pm_per_V": {"r²SCAN+rVV10": 2.1, "r²SCAN": -3.1, "PBEsol": -7.9, "HSE06": -9.5}, "d24_pm_per_V": {"r²SCAN+rVV10": 13.0, "r²SCAN": 13.3, "PBEsol": 13.6, "HSE06": 11.7}, "d33f_pm_per_V": {"r²SCAN+rVV10": 1.81, "r²SCAN": 2.05, "PBEsol": 1.44, "HSE06": 1.81}, "C11_C22_C33_GPa": {"r²SCAN+rVV10": [320, 391, 405], "r²SCAN": [308, 385, 394], "PBEsol": [306, 367, 382], "HSE06": [296, 386, 395]}, "C23_C13_C12_GPa": {"r²SCAN+rVV10": [127, 98, 120], "r²SCAN": [125, 89, 118], "PBEsol": [123, 96, 117], "HSE06": [121, 80, 108]}, "C44_C55_C66_GPa": {"r²SCAN+rVV10": [69, 52, 74], "r²SCAN": [67, 43, 65], "PBEsol": [63, 40, 61], "HSE06": [68, 40, 59]}, "Hill_bulk_and_shear_moduli_GPa": {"r²SCAN+rVV10": [199, 84], "r²SCAN": [192, 75], "PBEsol": [190, 70], "HSE06": [185, 71]}, "gap_eV": {"r²SCAN+rVV10": 2.22, "r²SCAN": 2.29, "PBEsol": 1.43, "HSE06": 3.97}, "lattice_constants_A": {"r²SCAN+rVV10": [5.175, 5.04, 5.066], "r²SCAN": [5.196, 5.052, 5.08], "PBEsol": [5.174, 5.037, 5.063], "HSE06": [5.194, 5.058, 5.082]}, "no_value": {"LDA": "It relaxed to a structure nearer to the tetragonal phase. It ended 0.39 Å rms from the pure tetragonal phase, with 6 atoms over 0.7 Å from its sites, and 31% of the way to the antipolar phase."}, "what_explains_them_in_r²SCAN+rVV10": {"volume_per_cation_site_A3": 33.03, "density_g_per_cm3": 9.924, "by_element": {"Mn": {"coordination": 5.7, "bond_A": 2.179, "bader_charge_e": 1.53, "mean_born_charge_e": 2.53, "shift_against_O_pm_per_MV_per_cm": 10.98, "shift_against_O_pm_per_percent_of_strain": 0.28}, "Hf": {"coordination": 6.5, "bond_A": 2.123, "bader_charge_e": 2.72, "mean_born_charge_e": 5.14, "shift_against_O_pm_per_MV_per_cm": 7.59, "shift_against_O_pm_per_percent_of_strain": 0.25}, "O": {"coordination": 3.4, "bond_A": 2.128, "bader_charge_e": -1.37, "mean_born_charge_e": -2.57}}, "largest_shear_stress_that_the_held_shape_leaves_GPa": 1.2, "anions'_mean_polar_shift_A": 0.177, "moment_muB": 15.0, "vacancies'_and_guest_anions'_sites": [{"what": "anion vacancy", "bonded_sites": ["Hf", "Hf", "Mn"], "nearest_dopant_A": 2.2, "nearest_vacancy_A": 3.0}, {"what": "anion vacancy", "bonded_sites": ["Hf", "Hf", "Mn"], "nearest_dopant_A": 2.2, "nearest_vacancy_A": 5.1}, {"what": "anion vacancy", "bonded_sites": ["Hf", "Hf", "Mn"], "nearest_dopant_A": 2.0, "nearest_vacancy_A": 3.0}], "effective_polar_frequency_per_cm": 247, "ions'_part_of_the_permittivity_33": {"linear": 36.3, "between fields of ±1 MV/cm": 155.9}, "with_the_ions_clamped": {"e33_C_per_m2": 0.4, "C33_GPa": 461}, "ions'_part_of_e33_C_per_m2": {"linear": 0.33, "between strains of ±0.5%": 0.34}}}, "tetragonal (P4₂/nmc)": {"mean_static_permittivity": {"r²SCAN+rVV10": 24.5, "r²SCAN": 25.6, "PBEsol": 26.8, "LDA": 25.3, "HSE06": 24.0}, "static_permittivity's_principal_values": {"r²SCAN+rVV10": [22.9, 24.8, 25.7], "r²SCAN": [24.0, 25.8, 27.2], "PBEsol": [25.3, 27.3, 27.7], "LDA": [24.0, 25.0, 26.9], "HSE06": [22.8, 24.3, 25.0]}, "mean_optical_permittivity": {"r²SCAN+rVV10": 4.71, "r²SCAN": 4.68, "PBEsol": 5.18, "LDA": 5.25, "HSE06": 4.36}, "Hill_bulk_and_shear_moduli_GPa": {"r²SCAN+rVV10": [220, 91]}, "gap_eV": {"r²SCAN+rVV10": 2.38, "r²SCAN": 2.45, "PBEsol": 1.47, "LDA": 1.13, "HSE06": 4.2}, "lattice_constants_A": {"r²SCAN+rVV10": [5.078, 5.077, 5.07], "r²SCAN": [5.092, 5.092, 5.083], "PBEsol": [5.077, 5.075, 5.068], "LDA": [5.031, 5.029, 5.024], "HSE06": [5.094, 5.092, 5.084]}, "share_of_Hf_and_Zr_with_eight_bonds_of_those_that_vacancies_allow": {"r²SCAN+rVV10": 0.39, "r²SCAN": 0.39, "PBEsol": 0.39, "LDA": 0.39, "HSE06": 0.39}, "what_explains_them_in_r²SCAN+rVV10": {"volume_per_cation_site_A3": 32.68, "density_g_per_cm3": 10.03, "by_element": {"Mn": {"coordination": 5.6, "bond_A": 2.176, "bader_charge_e": 1.53, "mean_born_charge_e": 2.55, "shift_against_O_pm_per_MV_per_cm": 1.44}, "Hf": {"coordination": 6.8, "bond_A": 2.137, "bader_charge_e": 2.73, "mean_born_charge_e": 5.17, "shift_against_O_pm_per_MV_per_cm": 0.77}, "O": {"coordination": 3.6, "bond_A": 2.142, "bader_charge_e": -1.37, "mean_born_charge_e": -2.58}}, "largest_shear_stress_that_the_held_shape_leaves_GPa": 0.7, "anions'_mean_tetragonal_shift_along_a_b_c_A": [0.08, 0.13, 0.01], "moment_muB": 15.0, "vacancies'_and_guest_anions'_sites": [{"what": "anion vacancy", "bonded_sites": ["Hf", "Hf", "Hf", "Hf"], "nearest_dopant_A": 4.0, "nearest_vacancy_A": 5.2}, {"what": "anion vacancy", "bonded_sites": ["Hf", "Hf", "Mn", "Mn"], "nearest_dopant_A": 2.1, "nearest_vacancy_A": 5.2}, {"what": "anion vacancy", "bonded_sites": ["Hf", "Hf", "Hf", "Hf"], "nearest_dopant_A": 4.3, "nearest_vacancy_A": 5.7}], "effective_polar_frequency_per_cm": 274, "ions'_part_of_the_permittivity_33": {"linear": 20.6, "between fields of ±1 MV/cm": 20.6}}}, "monoclinic (P2₁/c)": {"mean_static_permittivity": {"r²SCAN+rVV10": 16.6, "r²SCAN": 17.0, "PBEsol": 17.8, "LDA": 17.0, "HSE06": 16.4}, "static_permittivity's_principal_values": {"r²SCAN+rVV10": [14.7, 17.3, 17.9], "r²SCAN": [14.9, 17.8, 18.3], "PBEsol": [15.6, 18.5, 19.1], "LDA": [15.0, 17.7, 18.3], "HSE06": [14.5, 17.0, 17.6]}, "mean_optical_permittivity": {"r²SCAN+rVV10": 4.52, "r²SCAN": 4.48, "PBEsol": 4.96, "LDA": 5.04, "HSE06": 4.17}, "Hill_bulk_and_shear_moduli_GPa": {"r²SCAN+rVV10": [204, 90]}, "gap_eV": {"r²SCAN+rVV10": 1.75, "r²SCAN": 1.85, "PBEsol": 1.04, "LDA": 0.69, "HSE06": 3.45}, "lattice_constants_A": {"r²SCAN+rVV10": [5.283, 5.117, 5.132], "r²SCAN": [5.301, 5.133, 5.143], "PBEsol": [5.282, 5.115, 5.135], "LDA": [5.233, 5.069, 5.093], "HSE06": [5.301, 5.144, 5.143]}, "what_explains_them_in_r²SCAN+rVV10": {"angles_deg": [90.0, 90.0, 99.1], "volume_per_cation_site_A3": 34.25, "density_g_per_cm3": 9.572, "by_element": {"Mn": {"coordination": 5.7, "bond_A": 2.158, "bader_charge_e": 1.52, "mean_born_charge_e": 2.41, "shift_against_O_pm_per_MV_per_cm": 0.62}, "Hf": {"coordination": 6.5, "bond_A": 2.116, "bader_charge_e": 2.71, "mean_born_charge_e": 5.05, "shift_against_O_pm_per_MV_per_cm": 0.5}, "O": {"coordination": 3.4, "bond_A": 2.12, "bader_charge_e": -1.36, "mean_born_charge_e": -2.52}}, "largest_shear_stress_that_the_held_shape_leaves_GPa": 0.4, "moment_muB": 15.0, "vacancies'_and_guest_anions'_sites": [{"what": "anion vacancy", "bonded_sites": ["Hf", "Hf", "Mn"], "nearest_dopant_A": 2.0, "nearest_vacancy_A": 6.2}, {"what": "anion vacancy", "bonded_sites": ["Hf", "Hf", "Mn"], "nearest_dopant_A": 2.0, "nearest_vacancy_A": 3.9}, {"what": "anion vacancy", "bonded_sites": ["Hf", "Hf", "Mn"], "nearest_dopant_A": 2.1, "nearest_vacancy_A": 3.9}], "effective_polar_frequency_per_cm": 341, "ions'_part_of_the_permittivity_33": {"linear": 12.7, "between fields of ±1 MV/cm": 12.7}}}}, "changes": {"from": "HfO2, stress-free", "the polar phase's mean static permittivity": {"r²SCAN+rVV10": 7.9, "r²SCAN": 7.1, "PBEsol": 7.7, "HSE06": 8.2, "methods_agree_on_the_sign": "yes"}, "the polar phase's e33, in C/m²": {"r²SCAN+rVV10": 2.13, "r²SCAN": 1.96, "PBEsol": 1.85, "HSE06": 2.01, "methods_agree_on_the_sign": "yes"}, "the polar phase's d33 with its plane clamped, in pm/V": {"r²SCAN+rVV10": 5.23, "r²SCAN": 5.15, "PBEsol": 4.86, "HSE06": 4.92, "methods_agree_on_the_sign": "yes"}, "the tetragonal phase's mean static permittivity": {"r²SCAN+rVV10": -55.1, "r²SCAN": -96.5, "PBEsol": -58.6, "LDA": -30.9, "HSE06": -57.3, "methods_agree_on_the_sign": "yes"}, "the monoclinic phase's mean static permittivity": {"r²SCAN+rVV10": -0.7, "r²SCAN": -0.6, "PBEsol": -0.4, "LDA": -0.5, "HSE06": -0.6, "methods_agree_on_the_sign": "yes"}}, "r²SCAN+rVV10_structure_of_the_polar_phase": {"cell_A": [[10.35, 0.0, 0.0], [0.0, 10.079, 0.0], [0.0, 0.0, 10.132]], "fractional_positions": {"Mn": "0.9903 0.9921 0.0123; 0.7563 0.4944 0.7499; 0.4914 0.4950 0.5012", "Hf": "0.9818 0.9952 0.5075; 0.0103 0.7651 0.7635; 0.0101 0.7585 0.2551; 0.9802 0.4904 0.0040; 0.0102 0.4973 0.4865; 0.0186 0.2815 0.7355; 0.0164 0.2486 0.2480; 0.7406 0.9761 0.7424; 0.7615 0.9992 0.2445; 0.7539 0.7583 0.0052; 0.7294 0.7615 0.4816; 0.7632 0.4864 0.2626; 0.7363 0.2551 0.0060; 0.7430 0.2592 0.5075; 0.4922 0.9921 0.9922; 0.4792 0.9956 0.4949; 0.4952 0.7441 0.7263; 0.5095 0.7503 0.2390; 0.4878 0.4845 0.0082; 0.5185 0.2604 0.7495; 0.5180 0.2608 0.2603; 0.2611 0.9935 0.7578; 0.2658 0.9928 0.2438; 0.2343 0.7578 0.0023; 0.2277 0.7613 0.5064; 0.2756 0.4930 0.7549; 0.2685 0.4875 0.2509; 0.2293 0.2551 0.0003; 0.2442 0.2573 0.4996", "O": "0.8639 0.8902 0.8724; 0.8719 0.8460 0.6227; 0.8589 0.8739 0.3760; 0.8817 0.8499 0.1307; 0.8849 0.6240 0.8534; 0.8981 0.6203 0.3749; 0.8259 0.5958 0.1008; 0.8794 0.3267 0.8766; 0.8975 0.4030 0.6219; 0.8751 0.3614 0.3787; 0.8839 0.3613 0.1295; 0.8406 0.1105 0.6237; 0.9240 0.1018 0.3441; 0.8296 0.1039 0.0911; 0.6175 0.8410 0.8588; 0.6201 0.8870 0.6082; 0.6080 0.8853 0.3657; 0.6412 0.8951 0.1110; 0.6383 0.6367 0.6214; 0.6651 0.6502 0.3285; 0.5824 0.6527 0.0670; 0.6161 0.3836 0.8863; 0.6519 0.3671 0.6410; 0.6246 0.3894 0.3867; 0.6341 0.3912 0.1357; 0.6761 0.1267 0.8523; 0.5799 0.1420 0.5856; 0.6776 0.1517 0.3418; 0.5714 0.1516 0.0889; 0.3633 0.8515 0.8689; 0.3759 0.8648 0.6202; 0.3549 0.8530 0.3701; 0.3910 0.8587 0.1162; 0.4442 0.5870 0.8338; 0.3430 0.6193 0.6006; 0.4207 0.5962 0.3201; 0.3232 0.5930 0.0771; 0.3654 0.3543 0.8782; 0.3878 0.3543 0.6298; 0.3680 0.3529 0.3724; 0.3824 0.3503 0.1277; 0.4301 0.0890 0.8208; 0.3180 0.0924 0.5767; 0.4301 0.0913 0.3233; 0.3223 0.0864 0.0636; 0.1166 0.8939 0.8822; 0.1253 0.8988 0.6323; 0.1065 0.8879 0.3837; 0.1408 0.8760 0.1398; 0.1718 0.6544 0.8322; 0.0638 0.6577 0.5949; 0.1589 0.6351 0.3524; 0.0699 0.6491 0.0877; 0.1156 0.4051 0.8680; 0.1487 0.3999 0.6204; 0.1213 0.3841 0.3682; 0.1329 0.3943 0.1196; 0.1609 0.1581 0.8233; 0.0700 0.1678 0.5693; 0.1821 0.1508 0.3269; 0.0785 0.1533 0.0844"}}, "notes_on_the_results": {"doubts": ["In every method the polar cell lies 32 to 35% of the way from the pure phase to the tetragonal phase, so its piezoelectric constants can be far from an undistorted one's.", "The polar phase's softest strain has a modulus of 46 GPa in r²SCAN+rVV10, 32 GPa in r²SCAN, 27 GPa in PBEsol and 24 GPa in HSE06, so the constants d that involve it are uncertain.", "The polar phase's ions don't respond linearly to fields of ±1 MV/cm in r²SCAN+rVV10, so its linear values may hold only for much smaller ones.", "In every method the tetragonal cell has distorted with the cell's own period, and only 39% of the Hf and Zr that could have eight bonds keep them. That can halve its permittivity."]}, "run_times": ["one phase's search with PET-MAD, and its r²SCAN+rVV10 relaxations in our DFT code, 6 runs (93 atoms): 1,768 to 8,156 s each on 8 vCPUs (AMD EPYC).", "r²SCAN+rVV10 relaxations and responses to fields and strains, for 3 phases, in our DFT code (93 atoms): 547 s on one H200.", "the phases relaxed again in r²SCAN, in our DFT code, with steps from PET-MAD (93 atoms): 717 s on 8 vCPUs (AMD EPYC).", "r²SCAN relaxations and responses to fields and strains, for 3 phases, in our DFT code (93 atoms): 330 s on one H200.", "the phases relaxed again in PBEsol, in our DFT code, with steps from PET-MAD (93 atoms): 497 s on 8 vCPUs (AMD EPYC).", "PBEsol relaxations and responses to fields and strains, for 3 phases, in our DFT code (93 atoms): 217 s on one H200.", "the phases relaxed again in LDA, in our DFT code, with steps from PET-MAD (93 atoms): 663 s on 8 vCPUs (AMD EPYC).", "LDA relaxations and responses to fields and strains, for 2 phases, in our DFT code (93 atoms): 105 s on one H200.", "HSE06 relaxations and responses to fields and strains, for 3 phases, in our DFT code (93 atoms): 1,072 s on one H200."]}